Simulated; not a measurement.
{"formula": "PuPt2GeH", "space_group": "Cmcm", "property": "electric field gradients and quadrupole couplings", "method": {"name": "r²SCAN", "program": "dft", "known_error": "These runs use the DFT code's usual PAW data, as the ground state did."}, "notes": ["The gradients are for atoms at rest. Vzz is the tensor's principal value of largest size. A coupling is the size of eQVzz/h, for the isotope's tabulated quadrupole moment Q (Stone, IAEA, INDC(NDS)-0833, 2021).", "Spin–orbit coupling is left out, which can move the gradients at and beside Pu and Pt. In our tests it moved some heavy elements' by next to nothing, and Bi's in Bi₂Se₃ by over half.", "We haven't compared a gradient at Pt with measurement, so the known error doesn't cover it.", "Our tests had no ²H.", "The remaining notes are on the crystal's structure and ground state.", "A partly filled 5f shell has several states in r²SCAN, and a calculation can end in one that is up to 0.1 eV per atom above the lowest, with another gap and another ranking of the magnetic orders. In our tests, r²SCAN's volumes for metals with moments on plutonium ran from 6% too small to 10% too large.", "The ground state's moments on plutonium are the spins alone, without the orbital moments that spin–orbit coupling brings. The real moments on plutonium, and their order, may be quite different, and in many such metals they vanish.", "DFT can miss strong correlation in the 5f bands of plutonium, so the real states at the Fermi level may be quite different.", "r²SCAN can give a metal moments that are too large, or that the real one lacks, and can choose the wrong order."], "caution": "Some of these results are doubtful; see the notes after them.", "structure": {"cell": {"a": 4.029, "b": 10.996, "c": 7.196}, "sites": [["Pu", "4c", 0, 0.4449, 0.25], ["Pt", "8f", 0, 0.1576, 0.0525], ["Ge", "4c", 0, 0.7276, 0.25], ["H", "4a", 0, 0, 0]], "relaxed_in": "r²SCAN", "starting_structure": "a calculated one from the Alexandria database"}, "values": {"sites": {"Pu": {"Vzz_1e21_V_per_m2": null}, "Pt": {"Vzz_1e21_V_per_m2": -10.3, "asymmetry": 0.99}, "Ge": {"Vzz_1e21_V_per_m2": -1.34, "asymmetry": 0.74, "isotope": "73Ge", "quadrupole_coupling_size_MHz": 6.34, "highest_NQR_line_MHz": 1.01}, "H": {"Vzz_1e21_V_per_m2": 0.97, "asymmetry": 0.02, "isotope": "2H", "quadrupole_coupling_size_MHz": 0.067, "highest_NQR_line_MHz": 0.05}}}, "ground_state": {"method": "r²SCAN", "program": "dft", "energy_above_hull_meV_per_atom": 36, "magnetic_order": "antiferromagnetic", "kind_of_order_is_decided_in_this_method": false}, "notes_on_the_results": {"notes": ["In 10²¹ V/m², Vzz comes out as −24.4 (asymmetry 0.21) at Pu. That isn't given as a value, since the f shell may be partly filled, and this calculation can't be relied on for which of its orbitals are filled.", "By Löwdin's projections in the DFT code, Pt's d orbitals hold 8.98 electrons, and dxy + dx²−y² − (dxz + dyz)/2 − dz² is +0.09, with z along the axis of Vzz. These counts move charge from anions to cations, so they compare only between sites with like neighbours, and to about 0.03 electron. A positive imbalance makes Vzz more positive, but uneven p orbitals, which aren't counted, often outweigh it.", "The gradient at Pt is what is left of large parts that cancel.", "At Ge and H, a coarser mesh of k-points may change the gradient by up to a quarter, or by 0.04 × 10²¹ V/m² where it is small.", "The gradients are those of the magnetic state, whose order, uneven filling of the orbitals or slight distortion can give a site a gradient or an asymmetry that the structure's symmetry forbids. Where it makes a site's atoms differ, the largest is given. Vzz runs from ±9.5 to 10.3 at Pt and from +0.90 to +0.97 at H. An NQR line leaves out the hyperfine field of that order, which would split it.", "Where the asymmetry is near 1, Vzz's sign and axis say little.", "The remaining notes are on the crystal's structure and ground state.", "The magnetic order is undecided, since the lowest states are too close to rank with confidence.", "A distortion to a lower symmetry shifts atoms by up to 0.02 Å, which is averaged out in the structure that is given."]}, "run_times": {"this_property": ["r²SCAN single point with electric field gradients (20 atoms, 648 k-points, spin-polarised): 9.0 min on 16 vCPUs (Intel Xeon).", "r²SCAN single point with electric field gradients on a coarser k-mesh as a check (20 atoms, 288 k-points, spin-polarised): 5.5 min on 16 vCPUs (Intel Xeon).", "r²SCAN single point (20 atoms, 288 k-points, spin-polarised): 8.9 min on 16 vCPUs (Intel Xeon).", "Together these used 6.2 vCPU-hours."]}}